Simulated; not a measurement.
{"material": "amorphous Sb₂₈Ge₂₄Se₂₅Te₂₃", "family": "infrared chalcogenide glasses", "design": {"base": "Ge", "second": "Sb", "second_percent": 28, "third": "Te", "third_percent": 23, "fourth": "Se", "fourth_percent": 25}, "nominal_atomic_percent": {"Ge": 24.0, "Sb": 28.0, "Se": 25.0, "Te": 23.0}, "method": "One cell of this glass, which learned potentials quenched from the melt and DFT then relaxed. One cell's values scatter about the glass's. The melts were cooled under a load, which was chosen to bring six trial glasses near their measured densities. So fast a quench leaves more disorder than a real glass has, and the composition may really crystallise or unmix. VASP then calculated the cells in r²SCAN+rVV10 at one k-point, without spin. A learned potential proposes how the ions follow a strain or a field, and directions in which it slides are pinned. That can leave one cell's modulus a fifth too high. The moduli are Voigt's averages, an upper bound. Neighbours are counted within 0.4 Å of the sum of their covalent radii but not across four-membered rings, and their means are over the atoms. The mean bond length averages each kind of bond's median. The formation energy is from the elements' crystals and molecules, with no correction. The electrons' responses are plain r²SCAN's. The spectrum is of independent electrons on a finer mesh, with the empty bands raised by HSE06's shift. Tauc's line is fitted where α is 100,000 to 400,000 per cm. The index is at 1550 nm, from that spectrum alone. The index leaves out the defects' absorption, below the Tauc gap or under 0.25 eV in r²SCAN. A nearly gapless cell's index can be a fifth from the others'.", "check_against_measurements": {"summary": "Against measurements on chalcogenide films and glasses, this method's mean error, and its root-mean-square error in a change, were: density 3% low and 4% (32 cases, and 1 with no value); Young's modulus 14% low and 20% (32 cases); index 7% high and 11% (18 cases); dielectric constant κ 4% high and 24% (8 cases, and 2 with no value); Tauc gap 22% low and 29% (27 cases). Over amorphous materials of all sorts, they were 1% high and 2% for 50 bond lengths, and 1% high and 13% for 53 coordination numbers. Between like materials the Tauc gap did no better than predicting no change. There were too few cases to judge dielectric constant κ. No formation energy or thermal conductivity was compared.", "properties": {"density": {"bar": "met", "least_change_taken_as_resolved": "10%"}, "Young's modulus": {"bar": "missed, with an error in a change of 20%, against a bar of 13% and 44% for predicting no change", "least_change_taken_as_resolved": "22%"}, "refractive index": {"bar": "missed, with an error in a change of 11%, against a bar of 3.5% and 22% for predicting no change", "least_change_taken_as_resolved": "13%"}, "mean bond length": {"bar": "missed, with an error in a change of 2.7% among films, against a bar of 2% and 22% for predicting no change", "least_change_taken_as_resolved": "4%"}, "mean coordination number": {"bar": "missed, with an error in a change of 13% (15% among films), against a bar of 10% and 69% for predicting no change", "least_change_taken_as_resolved": "17%"}}, "failed": {"Tauc gap, between like materials": "an error in a change of 29%, against a bar of 9% and 24% for predicting no change"}}, "atoms_in_the_cell": {"Ge": 24, "Sb": 28, "Se": 25, "Te": 23}, "density_g_per_cm3": 5.434, "youngs_modulus_gpa": 24.694, "mean_coordination": 2.88, "mean_bond_length_angstrom": 2.689, "formation_energy_ev_per_atom": -0.047, "static_dielectric_constant": 27.645, "refractive_index": 4.35, "tauc_gap_ev": 0.655, "bulk_modulus_gpa": 19.823, "shear_modulus_gpa": 9.554, "electronic_dielectric_constant": 14.754, "hse06_gap_between_levels_at_gamma_ev": 0.852, "failures": [], "structure_from_the_learned_potential": {"cubic_cell_side_angstrom": 14.469, "positions_angstrom": {"Ge": [[7.268, 7.918, 5.247], [5.687, 12.195, 10.179], [14.325, 7.941, 3.62], [1.795, 13.879, 12.703], [14.023, 2.181, 10.514], [2.658, 12.783, 8.664], [11.168, 5.144, 0.9], [4.668, 6.035, 7.247], [14.437, 12.951, 11.196], [3.456, 12.984, 5.273], [4.44, 7.315, 0.079], [13.122, 11.548, 4.465], [2.412, 7.626, 9.149], [5.462, 14.334, 6.126], [2.163, 2.26, 4.431], [1.788, 5.382, 12.355], [9.707, 12.25, 5.961], [11.358, 7.487, 1.921], [6.12, 9.575, 2.637], [8.306, 10.212, 9.299], [1.808, 13.006, 2.04], [7.99, 5.857, 9.157], [4.246, 4.041, 8.772], [1.589, 2.173, 0.465]], "Sb": [[12.962, 6.199, 9.649], [10.23, 3.148, 9.794], [7.587, 3.717, 5.597], [0.363, 5.104, 5.68], [12.305, 2.796, 0.24], [11.427, 11.992, 13.185], [6.379, 0.202, 10.713], [7.357, 5.293, 0.199], [12.405, 4.049, 11.597], [4.844, 14.403, 13.232], [8.023, 13.927, 7.322], [4.674, 8.012, 10.577], [7.166, 2.966, 12.824], [11.686, 8.163, 12.442], [14.135, 13.822, 3.395], [8.405, 13.057, 11.989], [13.742, 8.4, 7.332], [4.723, 11.46, 13.769], [0.015, 4.066, 1.626], [6.592, 1.368, 0.679], [9.233, 0.19, 0.439], [11.642, 4.458, 7.662], [0.636, 9.931, 5.252], [11.793, 10.199, 8.505], [10.802, 1.614, 2.438], [3.213, 3.123, 12.961], [11.228, 0.766, 8.52], [11.206, 10.768, 2.678]], "Se": [[10.642, 8.124, 10.018], [2.264, 3.553, 6.535], [3.979, 8.644, 1.978], [1.617, 6.308, 3.728], [0.755, 9.274, 9.34], [9.375, 12.418, 3.619], [3.406, 11.592, 10.605], [12.101, 12.584, 6.421], [12.407, 12.505, 1.156], [6.444, 11.42, 8.075], [14.19, 5.455, 13.464], [6.911, 10.856, 11.768], [6.295, 7.611, 8.249], [9.549, 1.839, 12.847], [1.852, 1.627, 10.966], [10.109, 9.796, 13.707], [1.431, 14.406, 5.423], [5.853, 9.996, 4.925], [3.191, 11.596, 3.374], [9.771, 12.242, 9.894], [2.795, 7.483, 6.833], [0.093, 0.523, 14.119], [0.294, 12.878, 8.831], [13.416, 10.834, 11.924], [3.098, 11.289, 6.916]], "Te": [[9.275, 4.009, 2.442], [12.426, 0.182, 11.313], [8.105, 7.933, 2.62], [9.689, 1.451, 5.962], [5.495, 5.805, 4.801], [13.775, 1.939, 7.909], [9.421, 6.118, 6.845], [1.768, 11.527, 14.409], [4.467, 4.783, 0.85], [5.145, 5.299, 11.046], [3.897, 0.586, 8.193], [1.364, 5.213, 9.703], [13.817, 2.851, 4.221], [9.996, 5.848, 13.042], [9.606, 9.716, 6.707], [3.31, 0.653, 1.771], [12.1, 6.836, 4.439], [6.898, 3.423, 8.318], [2.506, 7.925, 12.866], [13.763, 8.559, 1.184], [6.703, 7.795, 13.402], [5.469, 1.93, 4.566], [6.532, 11.856, 1.378]]}}, "structure_relaxed_by_dft": {"cubic_cell_side_angstrom": 14.542, "positions_angstrom": {"Ge": [[7.328, 7.964, 5.26], [5.713, 12.257, 10.251], [14.47, 7.954, 3.658], [1.818, 13.976, 12.727], [14.061, 2.197, 10.574], [2.643, 12.821, 8.74], [11.315, 5.185, 0.931], [4.693, 6.031, 7.276], [14.468, 12.953, 11.291], [3.44, 12.984, 5.313], [4.5, 7.368, 0.023], [13.188, 11.579, 4.502], [2.406, 7.648, 9.18], [5.521, 14.261, 6.101], [2.211, 2.212, 4.44], [1.73, 5.416, 12.476], [9.735, 12.229, 5.971], [11.487, 7.6, 1.913], [6.126, 9.624, 2.639], [8.299, 10.246, 9.294], [1.796, 13.062, 2.075], [8.03, 5.809, 9.179], [4.203, 4.061, 8.838], [1.612, 2.218, 0.474]], "Sb": [[13.015, 6.264, 9.829], [10.366, 3.216, 9.665], [7.618, 3.662, 5.583], [0.504, 5.116, 5.69], [12.334, 2.729, 0.358], [11.467, 12.012, 13.255], [6.415, 0.226, 10.787], [7.453, 5.318, 0.184], [12.331, 4.019, 11.628], [4.834, 14.517, 13.282], [8.061, 13.882, 7.411], [4.708, 8.081, 10.541], [7.212, 3.08, 12.788], [11.707, 8.205, 12.53], [14.195, 13.868, 3.43], [8.572, 13.137, 11.921], [13.794, 8.412, 7.399], [4.753, 11.61, 13.909], [14.506, 4.048, 1.709], [6.552, 1.491, 0.582], [9.192, 0.351, 0.366], [11.838, 4.599, 7.641], [0.602, 9.933, 5.327], [11.867, 10.221, 8.607], [10.698, 1.722, 2.513], [3.216, 3.205, 13.027], [11.426, 0.756, 8.549], [11.318, 10.823, 2.657]], "Se": [[10.654, 8.177, 10.109], [2.408, 3.565, 6.521], [3.995, 8.72, 1.899], [1.705, 6.304, 3.677], [0.79, 9.348, 9.351], [9.416, 12.423, 3.644], [3.409, 11.68, 10.7], [12.131, 12.587, 6.453], [12.351, 12.707, 1.145], [6.364, 11.403, 8.121], [14.29, 5.476, 13.671], [6.998, 10.992, 11.873], [6.337, 7.61, 8.275], [9.562, 1.899, 12.797], [1.828, 1.753, 11.016], [10.132, 9.832, 13.817], [1.435, 14.448, 5.451], [5.774, 9.921, 4.944], [3.125, 11.602, 3.414], [9.715, 12.403, 9.622], [2.78, 7.467, 6.854], [0.124, 0.579, 14.164], [0.269, 12.911, 8.912], [13.406, 10.786, 11.997], [3.089, 11.318, 6.999]], "Te": [[9.416, 4.247, 2.62], [12.473, 0.165, 11.423], [8.208, 8.082, 2.632], [9.696, 1.37, 6.09], [5.582, 5.809, 4.815], [13.937, 1.958, 7.935], [9.52, 6.098, 6.868], [1.792, 11.625, 14.478], [4.468, 4.858, 0.814], [5.197, 5.388, 11.063], [3.968, 0.492, 8.255], [1.305, 5.261, 9.794], [13.919, 2.802, 4.325], [10.038, 5.861, 13.127], [9.664, 9.683, 6.795], [3.301, 0.628, 1.798], [12.241, 6.827, 4.417], [6.838, 3.422, 8.316], [2.567, 7.922, 12.851], [13.899, 8.759, 1.269], [6.795, 7.853, 13.5], [5.533, 1.838, 4.577], [6.474, 12.003, 1.516]]}}, "run_times": ["melt and quench on a learned NEP in LAMMPS, and an anneal on PET-MAD-S 1.6, 6 runs (100 atoms): 946 to 1,264 s each on 4 vCPUs (AMD EPYC).", "r²SCAN+rVV10 relaxation in VASP, 6 runs (100 atoms): 499 to 1,232 s each on 16 vCPUs (AMD EPYC, Intel Xeon).", "r²SCAN response to a field in VASP, 4 runs (100 atoms): 2,032 to 4,271 s each on 16 vCPUs (AMD EPYC, Intel Xeon).", "r²SCAN+rVV10 force constants in VASP, 4 runs (100 atoms): 454 to 694 s each on 16 vCPUs (AMD EPYC, Intel Xeon).", "r²SCAN+rVV10 elastic constants in VASP, 6 runs (100 atoms): 675 to 1,322 s each on 16 vCPUs (AMD EPYC).", "HSE06 levels in VASP, 4 runs (100 atoms): 169 to 213 s each on 16 vCPUs (AMD EPYC, Intel Xeon).", "r²SCAN optical spectrum in VASP, 4 runs (100 atoms): 631 to 835 s each on 16 vCPUs (AMD EPYC)."]}